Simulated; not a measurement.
{"formula": "HfZr2Sb2", "space_group": "P4/mbm", "property": "plasma frequency and Fermi velocity", "method": {"name": "r²SCAN", "program": "The DFT code and BoltzTraP2 26.3.1", "known_error": "In our tests on 28 metals, its plasma frequencies missed the measured ones by 13% in the median and were mostly too high, most of all in the magnets Fe and FeSn, at 1.7 and 2.6 times the measured."}, "notes": ["BoltzTraP2 interpolated the bands from 105 irreducible k-points. The sums over the Fermi surface are at 300 K, without spin–orbit coupling. The plasma frequency is Drude's, unscreened. All electrons are taken to have one mean free path λ, which isn't calculated. Correlations that make electrons heavier are left out."], "values": {"plasma_frequency_eV": 2.39, "rms_fermi_velocity_1e5_m_per_s": 3.34, "resistivity_times_mean_free_path_1e-16_ohm_m2": 31.9, "lowest_plasma_frequency_eV": 2.33, "highest_plasma_frequency_eV": 2.41, "resistivity_times_mean_free_path_along_best_axis_1e-16_ohm_m2": 30.0, "resistivity_times_mean_free_path_along_worst_axis_1e-16_ohm_m2": 33.0}, "structure": {"cell": {"a": 7.682, "c": 3.81}, "sites": [["Hf", "2a", 0, 0, 0], ["Zr", "4h", 0.1533, 0.6533, 0.5], ["Sb", "4g", 0.3539, 0.8539, 0]], "relaxed_in": "r²SCAN", "starting_structure": "a calculated one from the Alexandria database"}, "ground_state": {"method": "r²SCAN", "program": "dft", "energy_above_hull_meV_per_atom": 69, "magnetic_order": "none"}, "notes_on_the_results": {"notes": ["The plasma frequency is 2.41 eV in the ab plane and 2.33 along c, with a root mean square of 2.39. On their own k-mesh, these sums have 0.44 states per eV and atom at the Fermi level.", "The resistivity times λ is 33.0 × 10⁻¹⁶ Ω m² in the ab plane and 30.0 along c, with a harmonic mean of 31.9."]}, "run_times": {"this_property": ["r²SCAN single point with band energies (10 atoms, 192 k-points, bands at 48 k-points): 24 s on 4 vCPUs (AMD EPYC).", "r²SCAN single point with band energies, 2 runs (10 atoms, 192 k-points): 9 s (bands at 105 k-points) and 18 s (bands at 320 k-points) on 16 vCPUs (AMD EPYC).", "BoltzTraP2, band interpolation and Boltzmann transport, 2 runs (10 atoms, 6 bands): 3 s (48 irreducible k-points) and 3 s (105 irreducible k-points) on 4 vCPUs (AMD EPYC).", "Together these used 9.2 vCPU-minutes."]}}